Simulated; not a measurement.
{"formula": "GaAl2P3", "space_group": "Cc", "property": "Seebeck coefficient against doping and temperature", "of": {"carriers": "electrons"}, "method": {"name": "Boltzmann equation at a constant relaxation time, on HSE06's bands with spin–orbit coupling, as our own script fitted them to its levels and r²SCAN's", "program": "The DFT code and BoltzTraP2 26.3.1"}, "notes": ["BoltzTraP2 interpolated the bands from 567 k-points that symmetry leaves distinct, and misses further points near the edges by about 2 meV.", "Each mass is that of one parabolic band with as many electrons and the same conductivity or Seebeck coefficient.", "The values without an axis are for grains of all orientations side by side. In so low a symmetry the axes are the conductivity's principal ones, which are found anew at each doping and temperature.", "While one sign of carrier conducts, the coefficient depends on how the relaxation time changes with energy, and not on its length. The second set of values has scattering in proportion to the density of states, which in doped crystals missed measurements by more, nearly always falling short, and sometimes had the wrong sign.", "The highest power factor is sought among the dopings of 10¹⁷ to 10²¹ per cm³ that give the coefficient the carriers' own sign, and leave the Fermi level within 0.5 eV of the gap.", "Doping only moves the Fermi level in the static crystal's bands, which is crude at 10²¹ per cm³. Phonon drag and polarons are left out, and whether the crystal can be so doped or so heated isn't calculated.", "The remaining notes are on the crystal's structure and ground state.", "The gap in r²SCAN is typically 20 to 30% too narrow, by our tests."], "caution": "Some of these results are doubtful; see the notes after them.", "values": {"net_doping_per_cm3": [1e+18, 1e+19, 1e+20, 1e+21], "seebeck_coefficient_microvolt_per_K": {"300 K": [-470, -276, -108, -31], "600 K": [-562, -366, -180, -60], "900 K": [-620, -422, -231, -89]}, "seebeck_coefficient_with_scattering_by_density_of_states_microvolt_per_K": {"300 K": [-415, -225, -75, -10], "600 K": [-508, -312, -131, -25], "900 K": [-560, -362, -173, -41]}, "seebeck_coefficient_by_axis_microvolt_per_K": {"best conducting": {"300 K": [-470, -276, -108, -34], "600 K": [-563, -366, -180, -65], "900 K": [-621, -424, -233, -95]}, "second": {"300 K": [-468, -274, -108, -32], "600 K": [-561, -364, -178, -62], "900 K": [-616, -419, -228, -88]}, "third": {"300 K": [-472, -277, -109, -25], "600 K": [-563, -366, -180, -54], "900 K": [-621, -424, -233, -84]}}, "conductivity_over_relaxation_time_1e18_per_ohm_m_s": {"300 K": [0.081, 0.8, 7.7, 60], "600 K": [0.076, 0.76, 7.4, 60], "900 K": [0.072, 0.72, 7.0, 58]}, "conductivity_over_relaxation_time_by_axis_1e18_per_ohm_m_s": {"best conducting": {"300 K": [0.083, 0.83, 8.0, 65], "600 K": [0.079, 0.78, 7.6, 64], "900 K": [0.074, 0.74, 7.2, 63]}, "second": {"300 K": [0.081, 0.81, 7.7, 60], "600 K": [0.076, 0.76, 7.3, 59], "900 K": [0.071, 0.71, 6.9, 58]}, "third": {"300 K": [0.078, 0.78, 7.5, 56], "600 K": [0.074, 0.74, 7.2, 55], "900 K": [0.07, 0.7, 6.9, 54]}}, "fermi_level_above_the_conduction_band_bottom_eV": {"300 K": [-0.08, -0.01, 0.08, 0.37], "600 K": [-0.21, -0.09, 0.06, 0.36], "900 K": [-0.36, -0.18, 0.02, 0.34]}, "conductivity_mass_in_electron_masses": {"300 K": [0.35, 0.35, 0.36, 0.47], "600 K": [0.37, 0.37, 0.38, 0.47], "900 K": [0.39, 0.39, 0.4, 0.48]}, "seebeck_mass_in_electron_masses": {"300 K": [0.83, 0.84, 0.85, 1.0], "600 K": [0.85, 0.86, 0.87, 1.0], "900 K": [0.89, 0.89, 0.9, 1.1]}, "highest_power_factor_over_relaxation_time_1e10_W_per_m_K2_s": {"300 K": 9.2, "600 K": 25, "900 K": 47}, "doping_at_that_power_factor_per_cm3": {"300 K": 7e+19, "600 K": 2e+20, "900 K": 6e+20}, "seebeck_coefficient_at_that_power_factor_microvolt_per_K": {"300 K": -132, "600 K": -132, "900 K": -116}, "gap_of_these_bands_eV": 2.26}, "structure": {"cell": {"a": 6.702, "b": 11.606, "c": 6.701, "beta": 109.48}, "sites": [["Ga", "4a", 0, 0.083, 0], ["Al", "4a", 0.0002, 0.2499, 0.5001], ["Al", "4a", 0.4996, 0.0834, 0.5], ["P", "4a", 0.3749, 0.4168, 0.1252], ["P", "4a", 0.3752, 0.2503, 0.6251], ["P", "4a", 0.3749, 0.0834, 0.125]], "relaxed_in": "r²SCAN", "starting_structure": "a calculated one from the Alexandria database"}, "ground_state": {"method": "r²SCAN", "program": "dft", "energy_above_hull_meV_per_atom": 3, "magnetic_order": "none"}, "notes_on_the_results": {"notes": ["The bands are r²SCAN's, corrected by a fit to HSE06's own levels at 49 k-points. Near the edges the fit misses a point that is left out of it by about 4 meV, on average.", "The bands have a gap of 2.26 eV, against a gap of 1.90 eV in r²SCAN with spin–orbit coupling.", "Within 0.3 eV of their bottom, the conduction bands have minima at the zone-boundary point k = (0, 1, 0) (one valley) and at the zone-boundary point k = (0.5, 0.5, −0.5) (2 valleys). Here k is in the reciprocal axes of the conventional cell. Valleys with a barrier of under 15 meV between them count as one."], "on_the_method": {"known_error": "In our only tests with gaps over 1 eV in r²SCAN, on three oxides and TiCoSb, whose gaps reach 2.2 eV, it fell short of all 14 measured coefficients, typically by a third."}}, "run_times": {"this_property": ["r²SCAN+SOC single point with band energies, 7 runs (12 atoms, 36 k-points): from 10 s (bands at 10 k-points) to 83 s (bands at 130 k-points) on 16 vCPUs, summing to 4.6 min.", "Gaussian-process model of a hybrid's correction to the bands, 3 runs: 2 to 3 s each on 4 vCPUs (AMD EPYC), summing to 8 s.", "HSE06+SOC single point with band energies, 2 runs (12 atoms, 3×3×3 k-mesh, light settings): 2.9 min (bands at 22 k-points) and 3.1 min (bands at 17 k-points) on 16 vCPUs (AMD EPYC).", "BoltzTraP2, band interpolation and Boltzmann transport (12 atoms, 18 bands, 567 irreducible k-points): 10 s on 4 vCPUs (AMD EPYC).", "BoltzTraP2, band interpolation and search for valleys (12 atoms, 18 bands, 567 irreducible k-points): 5 s on 4 vCPUs (AMD EPYC).", "Together these used 2.8 vCPU-hours."]}}